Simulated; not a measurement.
{"material": "amorphous SiO₂/largely crystalline HfO₂ with an oxide layer of 75% Na and 25% Dy", "family": "dipole layers between amorphous silica and largely crystalline hafnia", "design": {"dopant": "Na", "codopant": "Dy", "share": 25}, "added_cations_1e14_per_cm2": {"Dy": 1.81, "Na": 5.44}, "method": "Learned potentials made this structure. NEP89 quenched the two films, and PET-MAD relaxed them, and then, with every mass set to 25 u, melted the middle of the stack at 5000 K, held it at 3200 K for 4.5 ps, cooled it to 1400 K in 9 ps and then to 100 K, and relaxed it. r²SCAN in our DFT code at 500 eV (PAW, Γ point, dipole correction) then relaxed it for up to 12 steps, towards 0.12 eV/Å. Atoms tagged 0 stayed where the potentials put them, and those tagged 2 moved as one body. The undoped stacks' and crystalline oxides' values were calculated beforehand in our DFT code, with the same PAW files. A threshold shift is the vacuum step of a blank, which is the same stack with a layer of HfO₂, less this stack's. The learned potential is poor for open 4f shells, so it melted Y in place of Dy, and only the DFT relaxation tells the two apart. There Dy is trivalent, with its 4f electrons held in the core, so their levels are left out of the gap.", "check_against_measurements": "This method missed its check: for six elements, differences between mean shifts were 0.32 V off, where 0.25 was allowed and predicting no change gives 0.44. That supports a large change's direction, and not its size. The other quantities are unchecked. Measured with Dy alone, in other stacks: about −0.25 V from a 1 nm cap, of which an unknown share reached the interface (Van Elshocht et al., Journal of Vacuum Science and Technology B 27, 209, 2009). No measured shift was compared for Na.", "limits": "There is no silicon channel, gate metal or fixed charge, and the layer was put at the interface by hand. The potentials have no explicit long-range electrostatics. PET-MAD's energies favour large dipoles more than r²SCAN's do, so it probably exaggerates differences between layers. The slab's free faces can set its gap. The melt's height is fixed by an assumed volume for each oxide, which the added thickness mostly repeats.", "note": "This is one small glass. Its step scatters from glass to glass by 0.6 to 1.2 V, depending on the layer, so only the mean of many is a prediction. A state's shares are as our DFT code divides it among the atoms, and another division would give other shares.", "caution": "Some of these results are doubtful; see the notes after them.", "zero_of_the_shifts": "The blank only adds HfO₂ to HfO₂, which should shift nothing, yet its vacuum step lies 0.26 ± 0.05 V from that of the stack with no layer, for an unknown cause. So the zero of these shifts is unsure by about that much, and those from the blank were mostly more negative than the measured ones.", "threshold_shift_of_all_cells_V": {"mean": -1.34, "standard_error": 0.082, "cells": 127, "mean_from_the_stack_with_no_layer": -1.087}, "r2SCAN": {"vacuum_step_hafnia_less_silica_eV": 1.726, "slab_gap_eV": 2.533, "highest_filled_state_shares": {"O": 0.93, "Si": 0.0, "Hf": 0.03, "Na": 0.02, "Dy": 0.01}, "lowest_empty_state_shares": {"O": 0.71, "Si": 0.23, "Hf": 0.0, "Na": 0.05, "Dy": 0.0}, "threshold_shift_V": -3.091, "largest_force_left_eV_per_angstrom": 0.851, "dopants": {"Dy": {"effective_coordination_number": 5.0, "oxygen_bond_angstrom": 2.235, "share_of_its_oxygens_on_Si": 0.27, "share_of_its_oxygens_on_Hf": 0.82}, "Na": {"effective_coordination_number": 3.95, "oxygen_bond_angstrom": 2.338, "share_of_its_oxygens_on_Si": 0.5, "share_of_its_oxygens_on_Hf": 0.55}}, "Si_O_Si_bridges": 47, "oxygens_on_one_Si": 3, "O_O_bonds": 0}, "structure_from_the_learned_potentials": {"cell_angstrom": [10.5, 10.5, 28.0], "elements": "O O O O O Si Si O Si Si Si Si O O O O O O Si O O O Si O Si Si O Si Si O O O O O O Si O O O O Si O O O O Si Si Si O O O Si Si Si O O O O O O O Si O O O Si O O Si Si O O Hf O O O Hf Hf O O O O Hf O O Hf O O Hf O Hf O O O Hf O O O O O Hf Hf O O O O O O O Hf O O O O O O O Hf Hf Hf Hf O O O O O Hf O O Hf Hf O O Hf Hf O O Hf Hf O Hf Hf O O O O Na Na Na O O O Dy Na Na Dy Na O", "tags": "00011101110100101100001110110011101000110001010010101100001001111000111112211211212111211122221112222112222221121112112221112222221211211211122111111111111111", "positions_angstrom": [[0.65, 7.372, 8.482], [7.923, 1.244, 8.711], [8.606, 9.774, 5.698], [2.12, 3.143, 12.763], [2.834, 9.883, 10.68], [7.792, 6.61, 9.905], [7.054, 9.508, 6.141], [6.415, 6.789, 10.752], [8.156, 2.814, 9.048], [5.218, 5.844, 11.493], [3.577, 5.791, 7.073], [3.325, 9.747, 12.242], [9.646, 9.429, 8.006], [1.666, 3.479, 5.146], [8.865, 7.818, 9.983], [0.365, 2.667, 7.244], [10.427, 4.431, 12.277], [3.888, 6.857, 10.658], [6.63, 6.561, 6.876], [2.725, 1.775, 6.768], [2.504, 6.864, 6.474], [7.392, 6.573, 8.321], [1.49, 1.629, 12.782], [1.038, 1.26, 11.218], [6.657, 3.271, 11.619], [6.426, 0.661, 8.448], [5.665, 0.369, 9.855], [9.251, 4.061, 11.24], [10.016, 9.482, 6.438], [9.395, 3.806, 5.373], [9.498, 3.039, 9.976], [8.612, 5.368, 10.546], [4.913, 9.953, 12.193], [0.58, 0.2, 6.255], [7.494, 10.343, 11.805], [1.262, 1.297, 7.257], [8.175, 3.65, 7.686], [7.003, 2.709, 5.447], [6.884, 3.249, 9.992], [4.492, 4.597, 10.585], [0.353, 3.848, 6.098], [1.536, 0.612, 8.686], [5.041, 6.431, 7.165], [5.82, 1.948, 12.056], [3.737, 4.37, 6.327], [3.248, 6.929, 13.625], [5.783, 1.675, 5.756], [3.136, 2.977, 5.762], [8.224, 3.192, 12.199], [4.432, 2.27, 5.029], [2.609, 0.449, 13.076], [7.929, 3.869, 6.1], [3.233, 5.492, 10.062], [1.442, 0.067, 10.186], [6.676, 9.743, 7.714], [6.801, 7.912, 5.971], [5.627, 1.62, 7.391], [6.175, 0.134, 5.314], [4.656, 6.329, 13.002], [0.434, 5.36, 6.714], [0.163, 8.031, 6.021], [10.119, 8.445, 9.192], [0.324, 9.398, 10.304], [6.206, 4.673, 12.254], [2.87, 8.379, 12.964], [0.928, 6.899, 6.927], [2.892, 5.455, 8.504], [7.207, 5.324, 5.989], [6.081, 0.384, 11.498], [1.551, 4.598, 12.292], [1.878, 4.974, 10.767], [2.063, 5.779, 13.279], [10.268, 2.576, 17.871], [1.562, 0.149, 20.958], [10.307, 8.254, 22.968], [6.642, 4.062, 18.628], [6.821, 7.768, 17.491], [3.31, 1.566, 21.441], [4.981, 6.329, 17.36], [8.393, 9.047, 17.183], [6.811, 0.196, 22.913], [10.275, 1.262, 19.394], [10.308, 6.814, 21.444], [5.048, 8.976, 17.254], [3.963, 3.91, 16.022], [8.638, 5.253, 18.796], [5.058, 7.929, 21.154], [3.047, 1.27, 15.572], [1.626, 10.369, 18.852], [6.762, 9.309, 19.069], [5.059, 9.402, 22.543], [8.57, 5.4, 20.959], [3.309, 0.196, 22.914], [8.556, 7.926, 21.156], [3.171, 2.46, 17.142], [3.215, 1.283, 19.125], [8.74, 6.559, 17.31], [6.805, 8.255, 22.971], [5.059, 2.68, 21.151], [6.81, 5.445, 22.913], [5.059, 4.152, 22.542], [1.534, 5.164, 18.835], [6.656, 3.385, 15.534], [10.312, 5.445, 22.918], [3.309, 5.447, 22.916], [3.31, 8.256, 22.969], [8.57, 0.149, 20.959], [1.561, 5.399, 20.959], [10.311, 0.194, 22.916], [10.311, 7.91, 17.307], [8.62, 1.29, 17.253], [8.559, 2.678, 21.156], [3.287, 6.563, 19.318], [1.542, 6.56, 17.343], [3.367, 9.231, 19.142], [1.558, 7.927, 21.158], [6.866, 6.54, 19.258], [3.383, 7.809, 17.634], [3.308, 6.817, 21.443], [6.807, 6.816, 21.444], [1.559, 9.402, 22.544], [3.356, 4.021, 18.814], [10.471, 8.644, 15.466], [8.782, 3.81, 17.257], [5.064, 0.153, 20.958], [10.311, 3.005, 22.965], [8.56, 9.4, 22.543], [6.807, 3.006, 22.967], [1.562, 2.677, 21.154], [1.562, 4.151, 22.543], [8.492, 10.373, 18.786], [3.311, 3.005, 22.968], [6.88, 1.322, 19.271], [4.973, 5.132, 18.944], [6.808, 1.568, 21.442], [10.333, 6.525, 19.318], [1.366, 3.7, 17.233], [8.562, 4.151, 22.543], [5.086, 10.477, 18.768], [10.343, 9.284, 18.823], [6.976, 2.56, 17.346], [10.31, 1.564, 21.442], [5.06, 5.402, 20.957], [10.331, 4.021, 19.275], [5.166, 1.531, 17.337], [6.737, 7.133, 15.578], [4.901, 2.081, 14.67], [2.035, 5.15, 15.644], [8.304, 8.55, 14.816], [1.901, 9.128, 17.142], [3.468, 6.952, 15.187], [0.282, 1.395, 13.783], [1.364, 10.415, 15.421], [4.934, 8.56, 9.642], [9.358, 0.777, 11.843], [5.482, 5.414, 15.341], [8.746, 3.146, 14.653], [1.145, 1.123, 17.256]]}, "structure_after_r2SCAN": {"cell_angstrom": [10.5, 10.5, 28.0], "elements": "O O O O O Si Si O Si Si Si Si O O O O O O Si O O O Si O Si Si O Si Si O O O O O O Si O O O O Si O O O O Si Si Si O O O Si Si Si O O O O O O O Si O O O Si O O Si Si O O Hf O O O Hf Hf O O O O Hf O O Hf O O Hf O Hf O O O Hf O O O O O Hf Hf O O O O O O O Hf O O O O O O O Hf Hf Hf Hf O O O O O Hf O O Hf Hf O O Hf Hf O O Hf Hf O Hf Hf O O O O Na Na Na O O O Dy Na Na Dy Na O", "tags": "00011101110100101100001110110011101000110001010010101100001001111000111112211211212111211122221112222112222221121112112221112222221211211211122111111111111111", "positions_angstrom": [[0.65, 7.372, 8.482], [7.923, 1.244, 8.711], [8.606, 9.774, 5.698], [2.11, 3.246, 12.712], [2.885, 9.866, 10.612], [7.782, 6.643, 9.905], [7.054, 9.508, 6.141], [6.4, 6.817, 10.745], [8.155, 2.815, 9.062], [5.193, 5.876, 11.474], [3.577, 5.791, 7.073], [3.464, 9.809, 12.149], [9.646, 9.429, 8.006], [1.666, 3.479, 5.146], [8.855, 7.848, 9.972], [0.365, 2.667, 7.244], [10.398, 4.536, 12.272], [3.876, 6.892, 10.614], [6.63, 6.561, 6.876], [2.725, 1.775, 6.768], [2.504, 6.864, 6.474], [7.392, 6.573, 8.321], [1.675, 1.663, 12.706], [1.1, 1.282, 11.193], [6.667, 3.287, 11.642], [6.426, 0.661, 8.448], [5.648, 0.419, 9.835], [9.242, 4.102, 11.229], [10.016, 9.482, 6.438], [9.395, 3.806, 5.373], [9.502, 3.098, 9.957], [8.592, 5.406, 10.543], [5.068, 9.83, 12.053], [0.58, 0.2, 6.255], [7.634, 10.459, 11.64], [1.262, 1.297, 7.257], [8.175, 3.65, 7.686], [7.003, 2.709, 5.447], [6.882, 3.257, 10.003], [4.45, 4.62, 10.59], [0.353, 3.848, 6.098], [1.536, 0.612, 8.686], [5.041, 6.431, 7.165], [5.854, 1.939, 12.058], [3.737, 4.37, 6.327], [3.218, 7.029, 13.582], [5.783, 1.675, 5.756], [3.136, 2.977, 5.762], [8.227, 3.268, 12.208], [4.432, 2.27, 5.029], [2.981, 0.679, 12.845], [7.929, 3.869, 6.1], [3.212, 5.526, 10.058], [1.464, 0.064, 10.193], [6.676, 9.743, 7.714], [6.801, 7.912, 5.971], [5.627, 1.62, 7.391], [6.175, 0.134, 5.314], [4.602, 6.391, 12.942], [0.434, 5.36, 6.714], [0.163, 8.031, 6.021], [10.131, 8.457, 9.202], [0.389, 9.366, 10.293], [6.171, 4.696, 12.246], [2.902, 8.522, 12.969], [0.928, 6.899, 6.927], [2.892, 5.455, 8.504], [7.207, 5.324, 5.989], [6.167, 0.407, 11.446], [1.524, 4.683, 12.257], [1.833, 5.042, 10.728], [2.025, 5.896, 13.216], [10.318, 2.452, 17.62], [1.634, 0.056, 20.715], [10.378, 8.162, 22.725], [6.718, 3.934, 18.465], [6.875, 7.649, 17.246], [3.381, 1.473, 21.198], [5.051, 6.208, 17.128], [8.459, 8.916, 16.949], [6.883, 0.103, 22.669], [10.353, 1.158, 19.146], [10.379, 6.722, 21.201], [5.122, 8.852, 16.99], [3.902, 3.773, 15.708], [8.718, 5.173, 18.578], [5.13, 7.836, 20.911], [3.204, 1.009, 15.436], [1.686, 10.254, 18.644], [6.816, 9.191, 18.813], [5.131, 9.309, 22.3], [8.642, 5.308, 20.715], [3.38, 0.104, 22.671], [8.627, 7.834, 20.913], [3.194, 2.318, 16.914], [3.29, 1.18, 18.862], [8.837, 6.411, 17.017], [6.877, 8.162, 22.728], [5.13, 2.588, 20.908], [6.882, 5.352, 22.67], [5.131, 4.059, 22.298], [1.597, 5.032, 18.607], [6.658, 3.494, 15.386], [10.383, 5.353, 22.675], [3.381, 5.354, 22.673], [3.381, 8.164, 22.725], [8.642, 0.056, 20.715], [1.633, 5.306, 20.716], [10.383, 0.102, 22.673], [10.395, 7.797, 17.099], [8.664, 1.181, 17.066], [8.631, 2.585, 20.913], [3.365, 6.45, 19.072], [1.598, 6.411, 17.116], [3.458, 9.14, 18.885], [1.63, 7.834, 20.914], [6.963, 6.441, 18.993], [3.442, 7.688, 17.4], [3.379, 6.724, 21.2], [6.878, 6.723, 21.201], [1.631, 9.309, 22.3], [3.439, 3.905, 18.537], [10.549, 8.468, 15.22], [8.843, 3.728, 17.051], [5.135, 0.06, 20.714], [10.383, 2.912, 22.722], [8.631, 9.308, 22.3], [6.879, 2.913, 22.724], [1.634, 2.585, 20.911], [1.633, 4.058, 22.3], [8.551, 10.262, 18.566], [3.383, 2.912, 22.724], [6.928, 1.214, 19.027], [5.044, 5.015, 18.726], [6.88, 1.475, 21.199], [10.394, 6.43, 19.065], [1.415, 3.574, 16.987], [8.634, 4.058, 22.299], [5.156, 10.374, 18.518], [10.386, 9.183, 18.604], [7.046, 2.479, 17.14], [10.382, 1.472, 21.198], [5.132, 5.309, 20.714], [10.395, 3.904, 19.027], [5.262, 1.461, 17.068], [6.838, 6.946, 15.303], [5.047, 1.941, 14.635], [2.077, 5.035, 15.476], [8.369, 8.494, 14.693], [1.888, 8.955, 16.983], [3.439, 7.003, 15.137], [0.574, 1.234, 13.747], [1.466, 10.263, 15.258], [4.951, 8.627, 9.788], [9.214, 1.052, 12.561], [5.378, 5.316, 15.136], [8.449, 5.07, 14.953], [1.228, 1.007, 17.032]]}, "notes_on_the_results": {"known_limit": "Where our DFT code holds a lanthanide's 4f shell in the core, it uses pslibrary's PAW files with an added f projector. That projector was set by agreement with VASP, so a repeat in VASP isn't wholly independent. "}, "run_times": ["melt and quench of 2 cells with the learned potential PET-MAD, 64 runs (158 atoms): 2,603 to 5,170 s each on 4 vCPUs (AMD EPYC, Intel Xeon).", "r²SCAN relaxation in our DFT code, 127 runs (158 atoms): 119 to 779 s each on 16 vCPUs (AMD EPYC, Intel Xeon).", "HSE06 single point in our DFT code, 4 runs (158 atoms): 431 to 1,361 s each on 16 vCPUs (AMD EPYC, Intel Xeon)."]}